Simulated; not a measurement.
{"film": "amorphous In–Hf oxide (In:Hf = 5:1)", "defect": "one added H", "series": "Added H atoms in amorphous In–Hf oxide (In:Hf = 5:1), from site to site", "method": "Plane-wave PAW DFT in our DFT code, at the one k-point (¼, ¼, ¼) and at the film's own fixed lattice. r²SCAN found the structures, with the middle of a smooth cutoff at 330 eV in the searches and then at 540 eV. HSE06, DD-PBE0 and HISS are single points at those structures, at 510 eV. DD-PBE0 has 1/ε∞ = 0.243 of exact exchange, by the film's calculated ε∞, and HISS is a double range-separated hybrid. An even number of electrons was relaxed without spin, and then tested for a lower magnetic state in r²SCAN, but in the hybrids only at saddles with a narrow gap. \"HSE06, relaxed\" is no single point, but has each structure converged again in HSE06. At each charge DFT relaxed starting structures about the site, and for a full shell that stayed there a learned potential proposed more. The lowest form at the site was taken, which needn't be the lowest in the cell. Where hops were searched, it then settled, step by step, into any lower minimum that it reaches with its electrons kept, either over less than 0.2 eV or, if that minimum is no hop away, by a way no higher than its lowest hop. Values are for the settled form unless they say otherwise. H was searched throughout one sphere, of radius 3.5 Å about an O, so its forms lie at different places. At +1 it's a hydroxyl. At −1 it was searched as H⁻ on metal, and separately as a hydroxyl beside two electrons that metals trap within 4.2 Å of the H, and a level takes the lower of those in each method unless it says otherwise. That second search mostly began by drawing two metals together as the O between them made way, or by making room for a lone pair on any Sn, Sb or Ge. It had no learned potential, hops or settling, so how fast its form arises is unknown, and charge 0 wasn't started from it. A formation energy has the Fermi level at the conduction edge, counts O from ½O₂ and H from ½H₂ at rest, and has Kumagai and Oba's correction for a charge's images. A level (q/q′) is the Fermi level at which those charges tie. Levels are counted from the same method's conduction edge in the perfect cell, with its atoms at rest, so a negative one is in the gap and a positive one in the band. That edge is at Γ, from a 2×2×2 mesh. Electrons that spread over more than a quarter of the atoms are the band's, and give no value. Atoms' shares and charges, lengths and harmonic wavenumbers are r²SCAN's. A free energy adds the ideal gas and three modes for each atom that comes or goes, and no other change in the film's vibrations or edges. To see whether the glass itself had relaxed, each full shell's form was undone, with any missing O put back in the best of up to 25 holes. A form one hop away wasn't, and may include such a gain. It's the end of one of the lowest few hops, and others may end lower. A metal counts as bonded to O and to H within 2.65 and 2.45 Å for In and 2.75 and 2.45 Å for Hf. A bond to O is broken or made if it passes that by 0.15 Å on both sides. Coordinates are in Å from the O, the vacant site, the H or the middle of two H.", "film's_making": "The film is modelled by 6 cubic and periodic cells of 155 atoms, with no surface and no hydrogen of their own. They're fully oxidised (In at +3, Hf at +4), so no cation dopes them, and they have no carriers. A learned potential cooled each from a melt, at 30 K/ps from 1,900 to 700 K, at no pressure. Its cations began mixed at random, and cells so small can't show whether they would separate. 5 more of this film's cells were dropped for beginning to crystallise. r²SCAN relaxed the cells to zero pressure, though a cube keeps a shear stress, mostly of 1 to 2 GPa, and aged them: it put a vacancy (neutral, and +2) or a proton at each O, or a hydride beside each metal atom, relaxed, undid that and relaxed again, and kept forms that were over 0.04 eV lower with no O–O or metal–metal bond. A wider search can still find lower ones. A sputtered or ALD film isn't made so, and its structure may differ.", "known_errors": "A random sample of defects was repeated, across some tens of amorphous oxides of In or Sn with various other cations. At the same structures, 34 r²SCAN levels differed in VASP by 0.03 eV, and 70 formation energies by 0.05 (root mean squares; 2 and 4% of the gap). From each method's conduction edge, 136 levels lay on average 0.53 eV higher in r²SCAN than in the RPA with G₀W₀'s edge, and 0.38 higher in HSE06 (20 and 14% of G₀W₀'s gap). DD-PBE0's and HISS's differed from the RPA's by 2 and 4% of it (root mean squares), though their gaps are 19 and 23% wider. None of those was a one-electron level, or that of a hydroxyl's own search. At 16 sites in ten oxides with other cations than In, Ga and Zn, about 50% more starts were added to r²SCAN's search for a hydroxyl at −1. Fourteen kept their energy within 0.05 eV. One came out 0.09 eV higher, and one 0.74 lower, which lowers its level by about a third of r²SCAN's gap. The following tests are of the same methods in amorphous In–Ga–Zn oxides. At 34 sites r²SCAN's search was repeated with twice the effort and another seed. Of their 60 forms, 49 kept their energy within 0.05 eV. Seven came out lower, by up to 0.4 eV (about 30% of r²SCAN's gap), and four higher, by up to 0.75. Forms in five compositions were relaxed again in cells eight times as large, in r²SCAN at the lower cutoff and with no new search. Some bare vacancies then gave their electrons to the band, and fell by 0.4 to 1.5 eV (30% of r²SCAN's gap or more), so the small cell can hold forms that a film wouldn't. They were all three neutral ones whose filled level lay within 0.3 eV of the conduction edge, three of 13 from there to 0.7, and seven of nine at +1 within 0.6, but none of 13 deeper forms. With electrons kept at the defect, 39 levels moved by 0.05 eV (root mean square; 4% of that gap), and 81 formation energies by 0.06, but 20 others, in which more than five atoms move over 0.5 Å, by 0.18 (15%). Those tests were made before the hydroxyl was searched at −1. With about twice the starts its energy stayed within 0.05 eV at 17 of 24 sites, fell at six, by up to 0.3 eV (about 25% of r²SCAN's gap), and rose at one, by 0.4. A site then also starts from the whole cell's other minima, which lowered about one in eight, by a median of 0.3 eV and up to 1.2. Others may be missed by as much. In cells eight times as large, 20 forms with two electrons trapped beside one H were relaxed again too. Five of the nine whose filled level lay over r²SCAN's conduction edge or within 0.3 eV of it gave them to the band, but none of 11 deeper ones. With their electrons kept, their levels moved by 0.05 eV (root mean square; 3% of r²SCAN's gap). With the hydroxyl, 13 r²SCAN levels differed in VASP by 0.02 eV (2% of the gap), and 11 lay on average 0.57 eV over the RPA's, HSE06's 0.36 over, DD-PBE0's 0.04 under and HISS's 0.06 over (19, 12, 1 and 2% of G₀W₀'s gap). The correction for images puts its whole charge at the H, which by a model of two point charges lowers its level by about 0.02 eV.", "lab_check": "Nothing that this method gives for defects in this film has been checked against measurements. Against six measured amorphous oxides with Sn or Mg, HSE06's gaps were on average 31% too narrow, and HISS's and DD-PBE0's 12 and 15% off (root mean squares). What follows is of the same method in oxides of In, Ga and Zn alone. We found no measured thermodynamic level or formation energy of this defect in an amorphous film, so those and their trends with composition are unchecked. r²SCAN and HSE06 make H a shallow donor in crystalline ZnO, In₂O₃ and β-Ga₂O₃, as H or muonium is observed to be, while DD-PBE0 and HISS put its (+1/−1) level 0.3 eV under β-Ga₂O₃'s conduction edge. In dense amorphous InGaZnO₄ each method makes the lowest H⁺ stabler than the lowest H⁻ up to the conduction edge, in all eight cells, and in HSE06 no neutral atom was stable at any of 58 sites, as measured carriers and muons imply. A hydroxyl beside two trapped electrons, which was searched after that check, is stabler than the cell's lowest H⁺ at the edge in one of them in DD-PBE0 and HISS, and in none in r²SCAN or HSE06. With no bar set, H⁻'s filled level there (at the 50 or so sites where it stood out from the valence band) was on average 27% shallower in HSE06 than a measured state that grows with H but may be OH's, and 3 to 6% deeper in HISS and DD-PBE0. Five of hydrogen's harmonic wavenumbers in crystalline ZnO and In₂O₃ were 5.3% from measured ones in r²SCAN (root mean square, with the stretches' anharmonicity taken out), which just misses our bar of 5%. HSE06's gap of amorphous InGaZnO₄ is 21% under measured ones, and DD-PBE0's and HISS's are 8 to 9% over.", "cell": {"atoms": "In50 Hf10 O95", "side_Å": 12.62, "film's_density_g/cm³": 7.47}, "site": "cell 3, site 96, an O that was chosen at random, apart from its cell's others", "cell's_gap_eV": {"r²SCAN": 1.57, "HSE06": 2.5, "DD-PBE0": 3.13, "HISS": 3.4, "HSE06, relaxed": 2.55}, "calculated_static_permittivity_in_the_correction": 18.2, "charges": [{"charge": "+1", "starting_structures": "63, of which 18 went to another place or bonding", "hydrogen_is": "a hydroxyl", "hydrogen": [{"nearest_O_Å": 1.0, "next_O_Å": 1.62, "between_those_O_Å": 2.6, "nearest_O's_metals": "In at 2.24 Å (5 O), In at 2.25 Å (6 O), In at 2.26 Å (6 O)", "Bader_charge_e": 0.63}], "from_the_chosen_site_Å": 1.02, "film's_change": {"furthest_move": "In by 0.30 Å"}, "atoms_within_3.5_Å_xyz": "H 0.00 0.00 0.00; O 0.45 0.85 0.26; O -0.39 -1.43 -0.65; In 0.95 1.56 -1.81; In -0.73 1.59 2.04; O -2.25 0.29 1.47; O -0.96 0.69 -2.46; Hf 0.91 -2.55 0.43; In 2.43 0.59 1.29; O 1.77 -1.37 1.98; Hf -1.56 -1.45 -2.19; O 2.18 -1.96 -1.06; O -0.76 -2.57 1.77; O 2.78 1.82 -0.63; In -2.64 -1.78 1.25", "H's_wavenumbers_cm⁻¹": [3014, 1131, 997], "formation_energy_eV": {"r²SCAN": -0.94, "HSE06": -0.79, "DD-PBE0": -0.51, "HISS": -0.44, "HSE06, relaxed": -0.76}, "of_which_the_images'_correction_in_r²SCAN_eV": 0.08, "to_add_for_a_free_energy_eV": {"for its H, against 0.05 bar of H₂": {"100 °C": 0.44, "250 °C": 0.56}}}, {"charge": "0", "searched_without": "any start from the hydroxyl beside trapped electrons, which with one electron may be a form too, and the lowest", "starting_structures": "2, of which 1 trapped their charge elsewhere in the film and 1 gave electrons to the conduction band", "no_form": "r²SCAN found none here, and the hybrids weren't tried."}, {"charge": "−1", "searched_as": "H⁻ on metal", "starting_structures": "45, of which 7 went to another place or bonding and 7 gave electrons to the conduction band", "hydrogen_is": "H on metal", "hydrogen": [{"nearest_O_Å": 2.314, "its_metals": "In at 1.76 Å (5 O), Hf at 2.00 Å (5 O)", "Bader_charge_e": -0.49}], "from_the_chosen_site_Å": 2.24, "film's_change": {"furthest_move": "O by 1.13 Å", "move_over_0.5_Å": "11 O and 1 Hf", "bonds_broken": "5 In–O and 2 Hf–O", "bonds_made": "5 In–O and 2 Hf–O"}, "atoms_within_3.5_Å_xyz": "H 0.00 0.00 0.00; In 1.11 -1.24 -0.54; Hf -0.16 1.99 0.18; O -0.63 1.05 1.96; O -0.69 -1.61 -1.79; O 0.29 1.82 -1.82; O 0.98 -2.03 1.49; O -2.03 1.69 -0.71; In -2.43 -0.34 -1.36; O 1.86 2.22 0.32; In -0.23 -0.85 2.79; O 3.05 -0.62 0.40", "H's_wavenumbers_cm⁻¹": [1902, 789, 703], "formation_energy_eV": {"r²SCAN": 1.13, "HSE06": 0.87, "DD-PBE0": 0.59, "HISS": 0.27, "HSE06, relaxed": 0.82}, "of_which_the_images'_correction_in_r²SCAN_eV": 0.06}, {"charge": "−1", "searched_as": "a hydroxyl beside two trapped electrons", "starting_structures": "87, of which 42 gave electrons to the conduction band, 11 went to another place or bonding and 8 trapped their charge elsewhere in the film", "hydrogen_is": "a hydroxyl", "hydrogen": [{"nearest_O_Å": 0.987, "next_O_Å": 1.69, "between_those_O_Å": 2.68, "nearest_O's_metals": "In at 2.10 Å (6 O), In at 2.34 Å (6 O), Hf at 2.45 Å (7 O)", "Bader_charge_e": 0.61}], "trapped_electrons": {"of_the_highest_filled_level": "In with 4 O has 21% (and gains 0.74 e), In with 4 O has 14% (and gains 0.41 e)", "closest_of_those_metals": "In–In at 2.75 Å, against 3.30 in the perfect film"}, "from_the_chosen_site_Å": 2.66, "film's_change": {"furthest_move": "O by 2.66 Å", "move_over_0.5_Å": "11 O and 1 In", "bonds_broken": "9 In–O and 1 Hf–O", "bonds_made": "11 In–O and 2 Hf–O"}, "atoms_within_3.5_Å_xyz": "H 0.00 0.00 0.00; O 0.37 0.16 -0.90; O -0.48 -0.29 1.59; In -0.93 1.47 -1.90; O -2.44 0.79 -0.45; In 1.25 0.89 2.12; O 1.16 -2.34 -0.41; O 2.50 -0.21 0.85; In -0.49 -2.42 1.18; O -1.43 -2.34 -0.72; Hf 0.34 -1.97 -2.09; In 2.67 0.48 -1.15; In -2.36 0.55 1.78; O -1.22 -0.70 -2.79; O 1.03 2.73 1.17; O 1.87 -0.54 -2.83; In -2.97 -1.06 -1.40", "H's_wavenumbers_cm⁻¹": [3236, 1073, 1018], "trapped_electrons'_Kohn–Sham_level_eV": {"r²SCAN": -0.88, "HSE06": -1.47, "DD-PBE0": -2.1, "HISS": -2.06, "HSE06, relaxed": -1.52}, "formation_energy_eV": {"r²SCAN": 0.96, "HSE06": 0.68, "DD-PBE0": 0.39, "HISS": 0.34, "HSE06, relaxed": 0.64}, "of_which_the_images'_correction_in_r²SCAN_eV": 0.06, "relaxed_at_+1,_in_r²SCAN_at_the_lower_cutoff": {"over_the_form_given_at_+1_eV": 2.15, "film's_furthest_atom_from_its_first_place_Å": 2.63}}], "level_(+1/−1)_from_the_conduction_edge_eV": {"r²SCAN": 0.95, "HSE06": 0.74, "DD-PBE0": 0.45, "HISS": 0.35, "HSE06, relaxed": 0.7}, "that_level_with_each_form_at_−1_eV": {"searched as H⁻ on metal": {"r²SCAN": 1.03, "HSE06": 0.83, "DD-PBE0": 0.55, "HISS": 0.35, "HSE06, relaxed": 0.79}, "searched as a hydroxyl beside two trapped electrons": {"r²SCAN": 0.95, "HSE06": 0.74, "DD-PBE0": 0.45, "HISS": 0.39, "HSE06, relaxed": 0.7}}, "stable_charge_at_the_conduction_edge,_before_any_hop": {"r²SCAN": "+1", "HSE06": "+1", "DD-PBE0": "+1", "HISS": "+1", "HSE06, relaxed": "+1"}, "those_methods_agree_on_it": true, "notes": ["In the first form at −1, the film doesn't go back once the defect is undone, but in r²SCAN stays 0.82 eV over where it began.", "In the second form at −1, the film doesn't go back once the defect is undone, but in r²SCAN stays 2.87 eV over where it began."], "note_on_the_runs": "A run of rough relaxations has up to four, with the time of all and the steps of the longest.", "run_times": ["rough r²SCAN relaxations of a search, in our DFT code, 58 runs (155 to 156 atoms): 65 to 3,120 s each on 4 vCPUs (AMD EPYC, AMD EPYC 9755, Intel Xeon).", "relaxations with a learned potential, and not DFT, 2 runs (156 atoms): 8 to 9 s each on one shared H100.", "r²SCAN relaxation and single point, in our DFT code, 6 runs (155 to 156 atoms): 313 to 585 s each on 8 vCPUs (AMD EPYC, AMD EPYC 9755, Intel Xeon).", "single points in HSE06, DD-PBE0, HISS, with the search for lower states, in our DFT code, 4 runs (155 to 156 atoms): 44 to 99 s each on one H100.", "HSE06 relaxation and single point, in our DFT code, 4 runs (155 to 156 atoms): 24 to 41 s each on one H100.", "r²SCAN force constants by finite differences, in our DFT code, 3 runs (156 atoms): 345 to 558 s each on 8 vCPUs (AMD EPYC 9755).", "the molecule H₂ in each method, in our DFT code (2 atoms): 69 s on one H200.", "single points in r²SCAN, HSE06, DD-PBE0, HISS, with the search for lower states, in our DFT code (155 atoms): 122 s on one H100.", "single points in HSE06, with the search for lower states, in our DFT code (155 atoms): 38 s on one H100."]}